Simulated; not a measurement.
{"formula": "BaCa2LaCu", "space_group": "P4/mmm", "property": "plasma frequency and Fermi velocity", "method": {"name": "r²SCAN", "program": "The DFT code and BoltzTraP2 26.3.1", "known_error": "In our tests on 28 metals, its plasma frequencies missed the measured ones by 13% in the median and were mostly too high, most of all in the magnets Fe and FeSn, at 1.7 and 2.6 times the measured."}, "notes": ["BoltzTraP2 interpolated the bands from 666 irreducible k-points. The sums over the Fermi surface are at 300 K, without spin–orbit coupling. The plasma frequency is Drude's, unscreened. All electrons are taken to have one mean free path λ, which isn't calculated. Correlations that make electrons heavier are left out."], "values": {"plasma_frequency_eV": 2.32, "rms_fermi_velocity_1e5_m_per_s": 2.68, "resistivity_times_mean_free_path_1e-16_ohm_m2": 26.5, "lowest_plasma_frequency_eV": 2.05, "highest_plasma_frequency_eV": 2.77, "resistivity_times_mean_free_path_along_best_axis_1e-16_ohm_m2": 19.1, "resistivity_times_mean_free_path_along_worst_axis_1e-16_ohm_m2": 32.9}, "structure": {"cell": {"a": 5.939, "c": 5.615}, "sites": [["Ba", "1a", 0, 0, 0], ["Ca", "2e", 0, 0.5, 0.5], ["La", "1c", 0.5, 0.5, 0], ["Cu", "1d", 0.5, 0.5, 0.5]], "relaxed_in": "r²SCAN", "starting_structure": "a calculated one from the Alexandria database"}, "ground_state": {"method": "r²SCAN", "program": "dft", "energy_above_hull_meV_per_atom": 93, "magnetic_order": "none"}, "notes_on_the_results": {"notes": ["The plasma frequency is 2.05 eV in the ab plane and 2.77 along c, with a root mean square of 2.32. On their own k-mesh, these sums have 1.13 states per eV and atom at the Fermi level.", "The resistivity times λ is 32.9 × 10⁻¹⁶ Ω m² in the ab plane and 19.1 along c, with a harmonic mean of 26.5."]}, "run_times": {"this_property": ["r²SCAN single point with band energies, 2 runs (5 atoms, 250 k-points): 16 s (bands at 48 k-points) and 17 s (bands at 115 k-points) on 4 vCPUs (Intel Xeon).", "r²SCAN single point with band energies, 5 runs (5 atoms, 250 k-points): from 7 s (bands at 320 k-points) to 28 s (bands at 666 k-points) on 16 vCPUs, summing to 72 s.", "BoltzTraP2, band interpolation and Boltzmann transport, 4 runs (5 atoms, 6 bands): from 3 s (48 irreducible k-points) to 4 s (666 irreducible k-points) on 4 vCPUs (AMD EPYC), summing to 13 s.", "Together these used 22 vCPU-minutes."]}}